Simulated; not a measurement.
{"formula": "Nb3W", "space_group": "Fm-3m", "property": "Bader charges", "method": {"name": "r²SCAN, with Bader's analysis of the density", "program": "our DFT code", "known_error": "In our tests on over 100 crystals, our DFT code's and VASP's mean charges of an element differed by 0.01 e in the median, and by about 0.3 e at most, in perchlorates, where our DFT code's match a calculation with all the electrons."}, "notes": ["Sites are numbered by element in the order of the structure's list, and are given only where an element's atoms differ by 0.05 e or more.", "A Bader charge is not an oxidation state: in a salt it's usually smaller, and in an alloy it also counts how the atoms share the space.", "Our own script averages the atoms' charges, and gives any maximum of the density on a bond between two like atoms of a non-metal or metalloid to those atoms.", "Electrons between the atoms, as in an electride, count as an atom's unless the density has a maximum there.", "The values leave out spin–orbit coupling."], "structure": {"cell": {"a": 6.523}, "sites": [["Nb", "4a", 0, 0, 0], ["Nb", "8c", 0.25, 0.25, 0.25], ["W", "4b", 0.5, 0.5, 0.5]], "relaxed_in": "r²SCAN", "starting_structure": "a calculated one from the Open Quantum Materials Database"}, "values": {"mean_charges_e": {"Nb": 0.35, "W": -1.05}, "charges_of_unlike_sites_e": {"Nb1": 0.27, "Nb2": 0.39}, "mean_basin_volumes_Å3": {"Nb": 16.0, "W": 21.3}}, "ground_state": {"method": "r²SCAN", "program": "our DFT code", "energy_above_hull_meV_per_atom": 9, "magnetic_order": "none"}, "run_times": {"this_property": ["Our DFT code, r²SCAN single point with Bader charges (4 atoms, 15×15×15 k-mesh): 11 s on 4 vCPUs (AMD EPYC)."]}}